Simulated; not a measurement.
{"formula": "CaPd6Sb", "space_group": "P4/mmm", "property": "orbital make-up of the electronic states", "method": {"name": "r²SCAN, with Löwdin's projections of the states", "program": "our DFT code", "known_error": "In our tests on 61 crystals, our DFT code and VASP agreed within 0.05 eV on a centre and 1 point on a share nine times in ten, but another choice of orbitals often changes a share by 10 to 60% of itself, and typically moves a centre by 0.1 eV, or by 0.3 for an early metal's d and 0.7 for a metal's p."}, "notes": ["Our DFT code projects the states on free atoms' orbitals, made orthogonal by Löwdin's method, and our own script averages over energy, so counts and shares are approximate.", "A shell's centre is the mean energy of the middle 80% of its filled states, over all its element's atoms, and its marks are the means around their 10% and 90% points. Its count includes its share of the bonds, so a formally empty shell has one too.", "Energies are from the Fermi level, and states are counted down to −12 eV, or −17 for Sb 5s and Sb 5p. A shell may have gaps between its marks, so its centre is a mean and needn't be a level. Weight in a distant band can pull a mark far out, and the centre too.", "Densities of states are of both spins, and are converged to about 5%, except beside narrow peaks and in dips. Those at the Fermi level are averaged over about 0.1 eV, so beside a steep edge they take in its tail.", "The rest of the states lies in shells that aren't named, such as most elements' outer s, or in no orbital, as between the atoms. Most metals' empty p shells aren't projected on, so their neighbours' counts and shares take in part of that weight.", "The empty d shell of Ca is projected on for the shares, and not for the counts.", "The d shell of Ca is wide enough to take in part of the neighbours' states, so its weight at the Fermi level can be too high.", "These states are calculated without spin–orbit coupling, which would split Sb 5p."], "values": {"filled_shells": {"Pd 4d": {"electrons_per_atom": 9.4, "centre_eV": -2.55, "lower_mark_eV": -4.3, "upper_mark_eV": -0.9}, "Sb 5s": {"electrons_per_atom": 1.6, "centre_eV": -9.72, "lower_mark_eV": -11.4, "upper_mark_eV": -1.2}, "Sb 5p": {"electrons_per_atom": 3.0, "centre_eV": -4.99, "lower_mark_eV": -6.2, "upper_mark_eV": -1.5}}, "states_at_the_fermi_level_per_eV_per_atom": 0.4, "mean_states_per_eV_per_atom_in_ranges_from_the_fermi_level": {"−1.5 to 0 eV": 1.17, "−0.3 to 0 eV": 0.59, "0 to 0.3 eV": 0.3, "0 to 1.5 eV": 0.33}, "shares_at_the_fermi_level_percent": {"Pd 4d": 58, "Sb 5p": 13, "Ca 3d": 5, "Sb 5s": 1, "the rest": 23}, "states_at_the_fermi_level_per_eV_per_atom_of_its_element": {"Ca 3d": 0.15, "Pd 4d": 0.31, "Sb 5s": 0.041, "Sb 5p": 0.43}}, "structure": {"cell": {"a": 4.083, "c": 7.987}, "sites": [["Ca", "1a", 0, 0, 0], ["Pd", "1c", 0.5, 0.5, 0], ["Pd", "1d", 0.5, 0.5, 0.5], ["Pd", "4i", 0, 0.5, 0.2628], ["Sb", "1b", 0, 0, 0.5]], "relaxed_in": "r²SCAN", "starting_structure": "a calculated one from the Alexandria database"}, "ground_state": {"method": "r²SCAN", "program": "our DFT code", "energy_above_hull_meV_per_atom": 35, "magnetic_order": "none"}, "notes_on_the_results": {"notes": ["Within 1.5 eV of the Fermi level the density of states, per eV and atom and averaged over about 0.1 eV, is highest (2.22) at −1.35 eV. Within 1.5 eV of the Fermi level it is lowest (0.24) at +0.35 eV."]}, "run_times": {"this_property": ["Our DFT code, r²SCAN single point with density of states, 2 runs (8 atoms, 405 k-points, 2,304-point k-mesh for the density of states): 14 to 16 s each on 16 vCPUs (AMD EPYC).", "Of these, the runs added for the analysis of the shells (methods run: r²SCAN) used 3.7 vCPU-minutes.", "Of these, the runs added for the analysis of the Fermi level (methods run: r²SCAN) used 4.3 vCPU-minutes.", "A calculation may also rest on runs that weren't added for it."]}}